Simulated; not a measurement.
{"material": "A free film of brookite (Pbca) TiO2 with (100) faces, 10 layers of cations thick, at its crystal's own lattice, bare", "series": ["A free film of brookite (Pbca) TiO2 with (100) faces, at its crystal's own lattice, bare. What changes is the thickness."], "method": "Plane-wave PAW DFT in VASP 6.6.1, with static nuclei and a 600 eV cutoff, on a neutral periodic film of Ti20O40 with 14 Å of vacuum and a dipole correction. It was cut from the crystal's r²SCAN+rVV10 structure (indexed on a cell of 9.167, 5.441 and 5.123 Å at 90.0°, 90.0° and 90.0°), with a face of 5.123 × 5.441 Å at 90.0°. Energies are on a 2×2 k-mesh that is shifted off Γ. Levels are on a 2×2 one with Γ, which can miss a band's edge, and so are HSE06's energies, as differences from r²SCAN+rVV10's. One-shot HSE06 is HSE06's energy and levels on r²SCAN+rVV10's orbitals, without self-consistency. There is no vibrational energy, substrate or electrode. The learned potential PET-MAD, with an electrostatic term of ours, relaxed 318 arrangements of a face on 2 cuts between the layers of cations, with the inside held, and then 18 whole films. It also relaxed 1 start made from the forms that like films take at another thickness or strain, in a smaller cell or in a like compound. With steps from PET-MAD, r²SCAN+rVV10 relaxed 1 structure. No larger cell was searched, and no other phase unless this film or a like one fell into it. Every atom was free, with no symmetry. The other functionals' values are single points on that structure and on its crystal's. By our own marks, a film keeps its phase if at most a twentieth of its middle layers' bonds break, as few are new, and as vectors they lie within 0.35 Å of the crystal's on average. A bond that moves by over 1.2 Å counts as broken.", "known_errors": ["r²SCAN+rVV10's bare surface energies, as means over Wulff shapes, against 17 measured on oxides, nearly all by calorimetry on powders: 28% off on average (our mark is 25%), and 7 are too large in size; the changes between them are 79% off (mark 50%), and 37 of 49 go the right way. This missed our marks. The measurements disagree too: monoclinic ZrO2 has 3.45 J/m² by its heat of solution (Radha et al., 2009), and 1.93 by that of adsorbing water (Drazin and Castro, 2015).", "r²SCAN+rVV10's shifts of the outer atoms, against 18 from diffraction on TiO2, Al2O3, MgO and ZnO: 64% off on average (our mark is 40%), and 12 are too large in size; 16 of 18 have the right sign. This missed our marks.", "The crystals' ionisation energies in HSE06, one-shot or self-consistent, against 9 from photoemission on oxides and GaN: 7% off on average (our mark is 10%), and 3 are too large in size; the changes between them are 71% off (mark 50%), and 24 of 27 go the right way. This missed our marks.", "A search with twice the effort, from another seed, found a lower form, by over 0.02 J/m², in 0 of 40 bare films that keep their phase. The largest gain was 0.00 J/m², or 0% of their mean surface energy.", "The records give the forms so found, but a film with no such start may have missed as much.", "In PBEsol, Quantum ESPRESSO's energies for each area differ from VASP's by 1.1% on average, in 82 of our bare films.", "On average over the 83 of our bare TiO2 films that had both, one-shot HSE06 differs from self-consistent HSE06 by 1.2% in the energy for each area, -0.04 eV (-0.4%) in the ionisation energy and +0.40 eV (+10.1%) in the gap.", "All these functionals put the anatase, brookite and α-PbO₂-type crystals under rutile, but calorimetry has the first two 27 and 7 meV per cation over it (Ranade et al., 2002), so comparisons of TiO2's phases are biased against rutile."], "thickness_at_the_crystal's_density_nm": 2.29, "r²SCAN+rVV10_phase": "Of the 60 bonds that its middle has as cut, it has broken 0, and it has made 0 new. As vectors they lie 0.02 Å from the crystal's. The coordination there is 5.8. So it keeps its phase.", "energies": {"about": "The film's energy over that of its crystal, for the area of its two faces, so it's their mean.", "surface_energy_J_per_m2": {"r²SCAN+rVV10": 1.374, "r²SCAN": 1.154, "PBEsol": 1.009, "LDA": 1.208, "one-shot HSE06": 0.974, "spread_as_percent_of_the_main_value": 29}, "the_compound's_usual_phase": "rutile (P4₂/mnm)", "the_film's_energy_over_that_phase's_crystal_meV_per_cation": {"r²SCAN+rVV10": 223.4, "r²SCAN": 172.0, "PBEsol": 133.7, "LDA": 178.6, "one-shot HSE06": 126.8}, "its_own_crystal's_part_of_that_meV_per_cation": {"r²SCAN+rVV10": -15.8, "r²SCAN": -28.7, "PBEsol": -41.9, "LDA": -31.7, "one-shot HSE06": -42.7}}, "r²SCAN+rVV10_stress": {"about": "The film's stress beyond its crystal's, as the mean of its two faces. It's positive where a face would shrink, and x is along the cell's first axis.", "surface_stress_N_per_m": {"xx": -4.37, "yy": -1.31, "xy": 0.0}}, "levels_eV": {"the_top's_vacuum_over_the_bottom's": {"r²SCAN+rVV10": -0.02, "r²SCAN": -0.02, "PBEsol": -0.02, "LDA": -0.02}, "about_the_edges": "Against the vacuum beside each face. The film's own edges are its last filled and first empty levels, wherever in the film they lie. The crystal's edges are those of the bulk, placed by the mean potential at the middle layers' cations, so they leave out surface states and confinement.", "the_film's_own_edges": {"r²SCAN+rVV10": {"top": {"ionisation_energy": 8.01, "electron_affinity": 5.32}, "bottom": {"ionisation_energy": 8.03, "electron_affinity": 5.34}, "gap": 2.69}, "one-shot HSE06": {"top": {"ionisation_energy": 8.71, "electron_affinity": 4.48}, "bottom": {"ionisation_energy": 8.73, "electron_affinity": 4.51}, "gap": 4.23}}, "the_crystal's_edges": {"r²SCAN+rVV10": {"top": {"ionisation_energy": 7.97, "electron_affinity": 5.26}, "bottom": {"ionisation_energy": 7.99, "electron_affinity": 5.28}, "gap": 2.72}, "one-shot HSE06": {"top": {"ionisation_energy": 8.68, "electron_affinity": 4.43}, "bottom": {"ionisation_energy": 8.7, "electron_affinity": 4.45}, "gap": 4.25}}, "a_triplet's_energy_over_this_state_in_r²SCAN+rVV10": "about 3.1. "}, "r²SCAN+rVV10_structure": {"about": "Coordinations are Hoppe's effective ones, with their weighted bond lengths. An anion's charge is Bader's, with its hydrogens'. A face's anions are those down to 1.2 Å under its outer layer of cations.", "space_group_within_0.05_A": "P2_1/c", "its_cut_leaves_two_like_faces": true, "the_crystal": {"coordination": 5.8, "bond_A": 1.943, "bader_charge_e": 2.35, "anions": ["16 O on 3 cations at 1.96 Å, -1.18 e"]}, "layers_of_cations_from_the_top": {"coordination": [4.3, 5.9, 5.8, 5.8, 5.8, 5.8, 5.8, 5.8, 5.9, 4.3], "bond_A": [1.852, 1.941, 1.943, 1.943, 1.943, 1.943, 1.943, 1.943, 1.941, 1.852], "bader_charge_e": [2.24, 2.35, 2.35, 2.35, 2.35, 2.35, 2.35, 2.35, 2.35, 2.24]}, "spacings_between_them_A": [2.284, 2.218, 2.353, 2.217, 2.361, 2.217, 2.353, 2.218, 2.284], "their_changes_from_the_crystal's_percent": [-3.4, -0.1, -0.5, -0.1, -0.1, -0.1, -0.5, -0.1, -3.4], "each_face's_anions_and_any_foreign_ones_inside": {"top": ["2 O on 2 cations at 1.83 Å, -1.06 e", "4 O on 3 cations at 1.95 Å, -1.17 e"], "bottom": ["2 O on 2 cations at 1.83 Å, -1.06 e", "4 O on 3 cations at 1.95 Å, -1.17 e"]}, "cell_A": [[5.123, 0.0, 0.0], [0.0, 5.441, 0.0], [0.0, 0.0, 36.5]], "fractional_positions": {"O": "0.9447 0.8471 0.8084; 0.4447 0.6493 0.8084; 0.6688 0.1535 0.7501; 0.1688 0.3431 0.7501; 0.3037 0.8478 0.7496; 0.8037 0.6488 0.7496; 0.5321 0.3881 0.6929; 0.0321 0.1087 0.6929; 0.5317 0.8911 0.6829; 0.0316 0.6057 0.6829; 0.1813 0.8491 0.6277; 0.6813 0.6479 0.6277; 0.8128 0.1469 0.6230; 0.3128 0.3501 0.6230; 0.9604 0.3881 0.5676; 0.4604 0.1090 0.5676; 0.9607 0.8884 0.5578; 0.4607 0.6088 0.5578; 0.8125 0.6479 0.5024; 0.3125 0.8494 0.5024; 0.6800 0.1480 0.4976; 0.1799 0.3493 0.4976; 0.5318 0.3885 0.4422; 0.0317 0.1088 0.4422; 0.0323 0.6092 0.4324; 0.5323 0.8881 0.4324; 0.1800 0.8502 0.3770; 0.6799 0.6470 0.3770; 0.3116 0.3491 0.3723; 0.8116 0.1481 0.3723; 0.9612 0.3913 0.3171; 0.4612 0.1059 0.3171; 0.9607 0.8882 0.3071; 0.4607 0.6089 0.3071; 0.1893 0.3481 0.2504; 0.6893 0.1490 0.2504; 0.8241 0.6537 0.2499; 0.3241 0.8434 0.2499; 0.5483 0.3476 0.1916; 0.0483 0.1496 0.1916", "Ti": "0.1563 0.6371 0.7809; 0.6563 0.8594 0.7809; 0.3639 0.1139 0.7183; 0.8639 0.3828 0.7183; 0.3540 0.6002 0.6575; 0.8539 0.8967 0.6575; 0.1337 0.0962 0.5931; 0.6337 0.4009 0.5931; 0.1349 0.5946 0.5323; 0.6350 0.9027 0.5323; 0.3575 0.0946 0.4677; 0.8575 0.4027 0.4677; 0.8589 0.9010 0.4069; 0.3590 0.5962 0.4069; 0.6388 0.3969 0.3425; 0.1388 0.1003 0.3425; 0.1289 0.6141 0.2817; 0.6289 0.8830 0.2817; 0.3367 0.1375 0.2191; 0.8367 0.3597 0.2191"}}, "run_times": ["a crystal's r²SCAN+rVV10 relaxation in VASP, with steps from PET-MAD (24 atoms): 976 s on 16 vCPUs (Intel Xeon).", "a search of the faces with the learned potential PET-MAD, 2 runs (60 atoms): 273 to 707 s each on 16 vCPUs (Intel Xeon).", "a film's r²SCAN+rVV10 relaxation in VASP, with steps from PET-MAD (60 atoms): 1,582 s on 16 vCPUs (AMD EPYC).", "relaxations with the learned potential PET-MAD (60 atoms): 55 s on 8 vCPUs (AMD EPYC).", "a film's single points in VASP, in r²SCAN+rVV10, r²SCAN, PBEsol and the LDA, with Bader's charges by critic2 (60 atoms): 2,048 s on 16 vCPUs (AMD EPYC).", "a film's r²SCAN+rVV10 single point in VASP, as a triplet (60 atoms): 7,129 s on 16 vCPUs (AMD EPYC).", "a film's one-shot HSE06 single point in VASP, after one in r²SCAN+rVV10 (60 atoms): 1,872 s on 16 vCPUs (AMD EPYC).", "a crystal's single points in VASP, in r²SCAN+rVV10, r²SCAN, PBEsol and the LDA, with Bader's charges by critic2, 2 runs (6 to 24 atoms): 170 to 459 s each on 8 vCPUs (AMD EPYC).", "a crystal's one-shot HSE06 single point in VASP, after one in r²SCAN+rVV10, 2 runs (24 atoms): 167 to 318 s each on 16 vCPUs (AMD EPYC).", "a crystal's single points in VASP, in r²SCAN+rVV10, r²SCAN, PBEsol and the LDA, with Bader's charges by critic2 (24 atoms): 640 s on 16 vCPUs (AMD EPYC).", "a crystal's r²SCAN+rVV10 relaxation in VASP, with steps from PET-MAD (6 atoms): 218 s on 8 vCPUs (AMD EPYC).", "a crystal's one-shot HSE06 single point in VASP, after one in r²SCAN+rVV10 (6 atoms): 351 s on 8 vCPUs (AMD EPYC)."]}